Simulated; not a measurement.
{"formula": "BaSr5As4", "space_group": "C2/m", "property": "refractive index and optical absorption", "method": {"name": "r²SCAN+rVV10 by independent particles, moved to HSE06's gap, without excitons, local fields, phonons or spin–orbit coupling", "program": "dft", "known_error": "In our tests on 54 crystals with direct gaps over 1.2 eV, it missed the refractive index measured below the gap by 3% on average, while Abbe numbers were about a quarter too high, and absorption near the edge was often only half the measured."}, "caution": "The crystal's structure or ground state is in some doubt; see the notes after the results.", "structure": {"cell": {"a": 16.491, "b": 5.185, "c": 7.784, "beta": 90.04}, "sites": [["Ba", "2a", 0, 0, 0], ["Sr", "2c", 0, 0, 0.5], ["Sr", "4i", 0.3397, 0, -0.0129], ["Sr", "4i", 0.3404, 0, 0.5194], ["As", "4i", 0.1896, 0, 0.2497], ["As", "4i", 0.4771, 0, 0.256]], "relaxed_in": "r²SCAN+rVV10", "starting_structure": "a calculated one from the Alexandria database"}, "values": {"refractive_index_at_long_wavelengths": 2.89, "electronic_permittivity": 8.38, "refractive_index_at_589_nm": 3.25, "refractive_index_at_589_nm_by_polarisation": {"along a": 3.06, "along c": 3.1, "along b": 3.59}, "birefringence_at_long_wavelengths": 0.169, "birefringence_at_589_nm": 0.532, "abbe_number": null, "onset_of_direct_absorption_at_1_per_μm_eV": 0.91, "onset_above_band_gap_eV": 0.41, "onset_of_direct_absorption_at_10_per_μm_eV": 1.93, "direct_absorption_at_589_nm_per_μm": 17, "efficiency_of_an_ideal_solar_cell_0.5_μm_thick_by_direct_absorption_percent": 11.4}, "ground_state": {"method": "r²SCAN+rVV10", "program": "dft", "energy_above_hull_meV_per_atom": 74, "magnetic_order": "none"}, "notes_on_the_results": {"notes": ["Every transition is moved up by 0.21 eV, which makes the least direct gap 0.61 eV, as in HSE06. The band gap in HSE06 is 0.50 eV, and without phonons nothing is absorbed between the two.", "The transition across r²SCAN+rVV10's least direct gap, at Γ, is weak: its Kane energy 2|p|²/m is 0.53 eV, as a mean over polarisations. The first transition at that point whose mean Kane energy is 1 eV or more lies 1.03 eV higher.", "Some polarisation reaches 1 per μm at 0.64 eV, and at 1.46 eV all of them do, a spread of 0.82 eV. The first polarisation lies along c and the last along a, 90° apart.", "Up to 8 eV, the mean ε₂, smoothed by 0.1 eV, has a peak of 8.9 at 3.8 eV.", "Light of 589 nm lies above the direct gap, so the index there is the real part of a complex one, which we haven't tested and which can change fast with the wavelength. The mean index doesn't rise from 656 nm to 486, where it is 3.31 and 3.25, so it has no Abbe number.", "Sunlight (AM1.5G) offers 66.7 mA/cm² above the band gap of 0.50 eV, of which a film 500 nm thick on a mirror, with no reflection at its front, absorbs 52.0 by direct transitions. With only the radiative loss of a perfect absorber with that gap, a film's efficiency would be 11.4%.", "The onsets share the error of HSE06's gap. In our tests on 27 semiconductors to which it gave under 1 eV, HSE06 missed the measured gap by 0.2 eV on average.", "The remaining notes are on the crystal's structure and ground state.", "In r²SCAN+rVV10, a gap as narrow as this crystal's is often half the real one, or less."]}, "run_times": {"this_property": ["HSE06 single point with band energies, 2 runs (10 atoms, 48 k-points): 25 s (bands at 2 k-points) and 27 s (bands at 5 k-points) on 16 vCPUs (AMD EPYC).", "r²SCAN+rVV10 single point with independent-particle optics (10 atoms, 120 k-points, 60-point k-mesh for the optics, 148 bands, k·p interpolation between the k-points): 28 s on 16 vCPUs (AMD EPYC).", "r²SCAN+rVV10 single point with independent-particle optics (10 atoms, 120 k-points, 1 k-point for the optics, 44 empty bands): 18 s on 16 vCPUs (AMD EPYC).", "Together these used 26 vCPU-minutes."]}}